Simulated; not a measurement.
{"formula": "Ta2PtCu", "space_group": "Pmm2", "property": "plasma frequency and Fermi velocity", "method": {"name": "r²SCAN", "program": "The DFT code and BoltzTraP2 26.3.1", "known_error": "In our tests on 28 metals, its plasma frequencies missed the measured ones by 13% in the median and were mostly too high, most of all in the magnets Fe and FeSn, at 1.7 and 2.6 times the measured."}, "notes": ["BoltzTraP2 interpolated the bands from 1260 irreducible k-points. The sums over the Fermi surface are at 300 K, without spin–orbit coupling. The plasma frequency is Drude's, unscreened. All electrons are taken to have one mean free path λ, which isn't calculated. Correlations that make electrons heavier are left out."], "values": {"plasma_frequency_eV": 3.34, "rms_fermi_velocity_1e5_m_per_s": 3.29, "resistivity_times_mean_free_path_1e-16_ohm_m2": 16.0, "lowest_plasma_frequency_eV": 2.51, "highest_plasma_frequency_eV": 3.88, "resistivity_times_mean_free_path_along_best_axis_1e-16_ohm_m2": 12.2, "resistivity_times_mean_free_path_along_worst_axis_1e-16_ohm_m2": 30.2}, "structure": {"cell": {"a": 3.141, "b": 3.421, "c": 5.887}, "sites": [["Ta", "1a", 0, 0, 0], ["Ta", "1d", 0.5, 0.5, 0.2945], ["Pt", "1a", 0, 0, 0.5371], ["Cu", "1d", 0.5, 0.5, 0.774]], "relaxed_in": "r²SCAN", "starting_structure": "a calculated one from the Alexandria database"}, "ground_state": {"method": "r²SCAN", "program": "dft", "energy_above_hull_meV_per_atom": 87, "magnetic_order": "none"}, "notes_on_the_results": {"notes": ["The plasma frequency is 3.88 eV along b, 3.47 along a and 2.51 along c, with a root mean square of 3.34. On their own k-mesh, these sums have 0.62 states per eV and atom at the Fermi level.", "The resistivity times λ is 12.2 × 10⁻¹⁶ Ω m² along b, 13.9 along a and 30.2 along c, with a harmonic mean of 16.0."]}, "run_times": {"this_property": ["r²SCAN single point with band energies, 4 runs (4 atoms, 720 k-points): from 8 s (bands at 198 k-points) to 34 s (bands at 320 k-points) on 4 vCPUs, summing to 88 s.", "r²SCAN single point with band energies (4 atoms, 720 k-points, bands at 1,260 k-points): 7 s on 16 vCPUs (AMD EPYC).", "BoltzTraP2, band interpolation and Boltzmann transport, 3 runs (4 atoms, 4 bands): from 5 s (198 irreducible k-points) to 10 s (1,260 irreducible k-points) on 4 vCPUs (AMD EPYC), summing to 20 s.", "Together these used 9.1 vCPU-minutes."]}}